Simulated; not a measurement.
{"formula": "Ba2Ru3O8", "space_group": "C2/m", "property": "Mössbauer parameters", "of": {"nucleus": "99Ru"}, "method": {"name": "r²SCAN", "program": "dft", "known_error": "In our tests its isomer shifts missed 11 measured ones by 0.06 mm/s on average, of a range of 1.9."}, "notes": ["The parameters are for atoms at rest. Velocities are for the γ ray of 89.4 keV. The coupling is eQVzz, for the excited level's tabulated quadrupole moment Q of +231 mb (Stone, IAEA, INDC(NDS)-0833, 2021). A site's number counts its element's sites in the structure's order.", "The hyperfine field rests on the calculated magnetic order, leaves out its orbital and dipolar parts, which can be as large, and isn't given as a value. In our tests on two oxides, with parallel spins, it was 0.9 and 2.9 times the measured one.", "The isomer shift is against Ru metal, from the density at the nucleus by a straight line that is fitted to the measured shifts of 11 sites. Four of those are complex ions, which we calculated in salts of our own choice. We haven't compared this nucleus's calculated couplings with measured ones.", "The gradients are those of the magnetic state, whose order, uneven filling of the orbitals or slight distortion can give a site a gradient or an asymmetry that the structure's symmetry forbids.", "The gradient at Ru depends on how its open d shell is filled, which spin–orbit coupling, left out here, can change. In our tests on four salts of Fe with nearly degenerate d orbitals, the splittings were mostly 1.6 to 3 times too large.", "The remaining notes are on the crystal's structure and ground state.", "r²SCAN can choose the wrong magnetic order, or give one to a crystal that really has none."], "caution": "The crystal's structure or ground state is in some doubt; see the notes after the results.", "values": {"sites": {"Ru1": {"isomer_shift_mm_per_s": -0.3, "quadrupole_coupling_mm_per_s": 1.1, "Vzz_1e21_V_per_m2": 14.3, "asymmetry": 0.48, "Vzz_axis": "at 30° to its shortest bond (to O)", "contact_hyperfine_field_T": null}, "Ru2": {"isomer_shift_mm_per_s": -0.24, "quadrupole_coupling_mm_per_s": 0.69, "Vzz_1e21_V_per_m2": 8.9, "asymmetry": 0.15, "Vzz_axis": "at 23° to its shortest bond (to O)", "contact_hyperfine_field_T": null}}, "mean_isomer_shift_mm_per_s": -0.26}, "structure": {"cell": {"a": 12.1, "b": 6.38, "c": 5.374, "beta": 110.41}, "sites": [["Ba", "4i", 0.2828, 0, 0.822], ["Ru", "2a", 0, 0, 0], ["Ru", "4h", 0, 0.2553, 0.5], ["O", "4i", 0.0884, 0, 0.3999], ["O", "4i", 0.402, 0, 0.5134], ["O", "8j", 0.0894, 0.2137, 0.8784]], "relaxed_in": "r²SCAN", "starting_structure": "a calculated one from the Alexandria database"}, "ground_state": {"method": "r²SCAN", "program": "dft", "energy_above_hull_meV_per_atom": 67, "magnetic_order": "antiferromagnetic"}, "notes_on_the_results": {"notes": ["At Ru1 the calculation gives a contact hyperfine field of size 33.7 T.", "At Ru2 the calculation gives a contact hyperfine field of size 37.7 T.", "By Löwdin's projections, Ru1's d orbitals hold 6.24 electrons, and dxy + dx²−y² − (dxz + dyz)/2 − dz² is +0.51, with z along the axis of Vzz; Ru2's d orbitals hold 6.25 electrons, and dxy + dx²−y² − (dxz + dyz)/2 − dz² is +0.41, with z along the axis of Vzz. These counts move charge from anions to cations, so they compare only between sites with like neighbours, and to about 0.03 electron. A positive imbalance makes Vzz more positive, but uneven p orbitals, which aren't counted, often outweigh it.", "The remaining notes are on the crystal's structure and ground state.", "In its magnetic order, a distortion strains the crystal by up to 0.4% and shifts atoms by up to 0.03 Å, which is averaged out in the structure that is given.", "Without a U, the gap in r²SCAN of a compound with moments on an open d shell can be several times too narrow.", "The ground state leaves out spin–orbit coupling, which is strong on Ru, and can change or remove the moments, and with them the order and any gap."]}, "run_times": {"this_property": ["r²SCAN single point with electric field gradients (26 atoms, 105 k-points, spin-polarised): 46 s on 16 vCPUs (AMD EPYC).", "r²SCAN single point (26 atoms, 105 k-points, spin-polarised): 62 s on 16 vCPUs (AMD EPYC).", "Together these used 29 vCPU-minutes."]}}